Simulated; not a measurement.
{"formula": "RhAuZn2", "space_group": "P4/mmm", "property": "electron–phonon coupling and superconductivity", "method": {"name": "Harmonic phonons and their coupling to the electrons by linear response in r²SCAN, without spin–orbit coupling, and then the isotropic Eliashberg equations, with an assumed μ* of 0.13, the conventional value (arXiv:cond-mat/9604124), which we take at the phonons' root mean square energy", "program": "dft", "known_error": "In our tests on 39 superconductors it gave 0.3 to 5.5 times the measured transition temperature, and typically 1.3 times, on 20 its λ was typically 1.5 times the value inferred from experiment, and a few metals that hardly superconduct, or don't, got transitions of up to 12 K."}, "notes": ["The mesh of phonons stands for a supercell 12 Å wide. The electrons' smearing of 0.4 eV, with which the phonons were calculated, can hide a weak charge-density wave. For the sums over the Fermi surface, the phonons and their coupling were interpolated onto a much denser mesh.", "Spin–orbit coupling is left out, which may matter with Au.", "A transition temperature of zero means that none was found down to 0.1 K."], "caution": "Some of these results are doubtful; see the notes after them.", "values": {"electron_phonon_coupling_lambda": 0.16, "lambda_by_the_element_that_moves": {"Rh": 0.05, "Au": 0.05, "Zn": 0.06}, "three_lowest_branches_share_of_lambda_percent": 45, "most_strongly_coupled_share_of_the_zone_that_gives_half_of_lambda_percent": 36, "superconducting_temperature_K": 0.0, "superconducting_temperature_at_other_mu_star_K": {"0.10": 0, "0.16": 0}, "superconducting_temperature_anisotropic_K": 0.0, "sommerfeld_coefficient_with_phonon_enhancement_mJ_per_K2_per_mol_of_formula_units": 1.9, "states_of_both_spins_at_fermi_level_per_eV_per_atom": 0.17, "plasma_energy_eV": 4.8, "root_mean_square_fermi_speed_1e6_m_per_s": 0.86, "coupling_weighted_logarithmic_mean_phonon_energy_meV": 13, "coupling_weighted_root_mean_square_phonon_energy_meV": 15, "lambda_times_mean_square_phonon_energy_meV2": 36, "phonon_energy_below_which_half_of_lambda_lies_meV": 13, "highest_phonon_energy_meV": 27}, "structure": {"cell": {"a": 4.056, "c": 3.478}, "sites": [["Rh", "1a", 0, 0, 0], ["Au", "1c", 0.5, 0.5, 0], ["Zn", "2e", 0, 0.5, 0.5]], "relaxed_in": "r²SCAN", "starting_structure": "a calculated one from the Open Quantum Materials Database"}, "ground_state": {"method": "r²SCAN", "program": "dft", "energy_above_hull_meV_per_atom": 0, "magnetic_order": "none"}, "notes_on_the_results": {"notes": ["With an eighth of the points on the mesh for the Fermi surface, λ comes out 1% lower. The full mesh's density of states is within 3% of the converged one. The phonons' own mesh wasn't refined. At q = (0.5, 0, 0), q = (0.5, 0, 0.5), q = (0.5, 0.5, 0) and q = (0.5, 0.5, 0.5) in the reciprocal axes of the cell that is given, where a distortion would double the primitive cell, the phonons are merely interpolated, so an instability there could be missed."]}, "run_times": {"this_property": ["r²SCAN single point (4 atoms, 144 k-points): 5 s on 4 vCPUs (Intel Xeon).", "r²SCAN relaxation (4 atoms, 686 k-points, 4 steps): 12 s on 4 vCPUs (Intel Xeon).", "r²SCAN relaxation (4 atoms, 3,718 k-points, 4 steps): 9 s on 16 vCPUs (Intel Xeon).", "r²SCAN DFPT electron–phonon coupling with its ground state, Boltzmann resistivity and Eliashberg equations (4 atoms, 972 k-points, 36-point q-mesh, 18,432-point fine k- and q-mesh): 4.2 min on 60 vCPUs (Intel Xeon).", "Together these used 4.3 vCPU-hours."]}}